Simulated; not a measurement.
{"formula": "GdMoO4", "space_group": "I4_1/amd", "property": "shifts of the vibrations at Γ with pressure", "method": {"name": "harmonic modes at Γ, from force constants by displacements in r²SCAN+U, in cells with 2% less and more volume, with the shape and atoms relaxed, in the same magnetic order", "program": "The DFT code, with our own scripts for the modes and their slopes", "known_error": "We haven't tested a magnet's slopes against measurement, but in 14 insulators without moments, half of 62 measured slopes, all under 10 cm⁻¹ per GPa, were met within 0.4."}, "notes": ["A Grüneisen parameter is −d ln ν/d ln V, and a slope is that times the frequency over the bulk modulus, both at zero pressure and 0 K.", "A line whose frequency is imaginary or zero is given no shift.", "In our tests, two codes' Grüneisen parameters differed by up to 0.15 for lines above 170 cm⁻¹, and mostly by up to 0.4 for those from 90 to 150, and none under 90 was compared. For a line near 90 cm⁻¹ that pressure softens fast, they were −5.9 and −4.4.", "Polar modes are taken at their transverse frequencies.", "The magnetic order lowers the symmetry, and so splits some lines. Their means are given.", "A negative frequency is an imaginary one.", "The remaining notes are on the crystal's structure and ground state.", "The gap in r²SCAN+U may be too narrow, but a U on Mo or W can also open a gap in a crystal that is really a metal.", "r²SCAN+U can choose the wrong magnetic order, or give one to a crystal that really has none."], "caution": "Some of these results are doubtful; see the notes after them.", "values": {"highest_mode_slope_cm-1_per_GPa": null, "highest_mode_gruneisen_parameter": null, "least_gruneisen_parameter_of_modes_from_50_cm-1": null, "modes": [{"frequency_cm-1": -328, "symmetry": "B2g", "allowed_in": "Raman", "gruneisen_parameter": null, "slope_cm-1_per_GPa": null, "kinetic_energy_and_motion": "O 100%; bends MoO₄ groups"}, {"frequency_cm-1": -200, "symmetry": "A1u", "allowed_in": "neither Raman nor infrared", "gruneisen_parameter": null, "slope_cm-1_per_GPa": null, "kinetic_energy_and_motion": "O 100%; bends MoO₄ groups"}, {"frequency_cm-1": 68, "symmetry": "B1u", "allowed_in": "neither Raman nor infrared", "gruneisen_parameter": null, "slope_cm-1_per_GPa": null, "kinetic_energy_and_motion": "O 100%; turns MoO₄ groups"}, {"frequency_cm-1": 86, "symmetry": "Eg", "allowed_in": "Raman", "gruneisen_parameter": null, "slope_cm-1_per_GPa": null, "kinetic_energy_and_motion": "Gd 58%, Mo 35%"}, {"frequency_cm-1": 114, "symmetry": "B1g", "allowed_in": "Raman", "gruneisen_parameter": null, "slope_cm-1_per_GPa": null, "kinetic_energy_and_motion": "Gd 92%"}, {"frequency_cm-1": 126, "symmetry": "Eg", "allowed_in": "Raman", "gruneisen_parameter": null, "slope_cm-1_per_GPa": null, "kinetic_energy_and_motion": "O 73%, Mo 17%"}, {"frequency_cm-1": 143, "symmetry": "Eu", "allowed_in": "infrared", "gruneisen_parameter": null, "slope_cm-1_per_GPa": null, "kinetic_energy_and_motion": "Mo 51%, O 28%, Gd 22%"}, {"frequency_cm-1": 150, "symmetry": "A2g", "allowed_in": "neither Raman nor infrared", "gruneisen_parameter": null, "slope_cm-1_per_GPa": null, "kinetic_energy_and_motion": "O 100%; turns MoO₄ groups"}, {"frequency_cm-1": 180, "symmetry": "Eu", "allowed_in": "infrared", "gruneisen_parameter": null, "slope_cm-1_per_GPa": null, "kinetic_energy_and_motion": "O 73%, Gd 26%"}, {"frequency_cm-1": 184, "symmetry": "A2u", "allowed_in": "infrared", "gruneisen_parameter": null, "slope_cm-1_per_GPa": null, "kinetic_energy_and_motion": "Gd 48%, O 34%, Mo 18%; stretches Gd–O"}, {"frequency_cm-1": 204, "symmetry": "Eg", "allowed_in": "Raman", "gruneisen_parameter": null, "slope_cm-1_per_GPa": null, "kinetic_energy_and_motion": "O 40%, Gd 31%, Mo 29%"}, {"frequency_cm-1": 206, "symmetry": "B1g", "allowed_in": "Raman", "gruneisen_parameter": null, "slope_cm-1_per_GPa": null, "kinetic_energy_and_motion": "Mo 60%, O 32%; shifts MoO₄ groups"}, {"frequency_cm-1": 250, "symmetry": "Eu", "allowed_in": "infrared", "gruneisen_parameter": null, "slope_cm-1_per_GPa": null, "kinetic_energy_and_motion": "O 93%; turns MoO₄ groups"}, {"frequency_cm-1": 317, "symmetry": "Eg", "allowed_in": "Raman", "gruneisen_parameter": null, "slope_cm-1_per_GPa": null, "kinetic_energy_and_motion": "O 94%; bends MoO₄ groups"}, {"frequency_cm-1": 351, "symmetry": "A1g", "allowed_in": "Raman", "gruneisen_parameter": null, "slope_cm-1_per_GPa": null, "kinetic_energy_and_motion": "O 100%; bends MoO₄ groups"}, {"frequency_cm-1": 390, "symmetry": "A2u", "allowed_in": "infrared", "gruneisen_parameter": null, "slope_cm-1_per_GPa": null, "kinetic_energy_and_motion": "O 69%, Mo 29%; bends MoO₄ groups"}, {"frequency_cm-1": 439, "symmetry": "B1g", "allowed_in": "Raman", "gruneisen_parameter": null, "slope_cm-1_per_GPa": null, "kinetic_energy_and_motion": "O 85%; bends MoO₄ groups"}, {"frequency_cm-1": 442, "symmetry": "B2u", "allowed_in": "neither Raman nor infrared", "gruneisen_parameter": null, "slope_cm-1_per_GPa": null, "kinetic_energy_and_motion": "O 100%; bends MoO₄ groups"}, {"frequency_cm-1": 652, "symmetry": "Eu", "allowed_in": "infrared", "gruneisen_parameter": null, "slope_cm-1_per_GPa": null, "kinetic_energy_and_motion": "O 86%; stretches Mo–O antisymmetrically"}, {"frequency_cm-1": 711, "symmetry": "Eg", "allowed_in": "Raman", "gruneisen_parameter": null, "slope_cm-1_per_GPa": null, "kinetic_energy_and_motion": "O 88%; stretches Mo–O antisymmetrically"}, {"frequency_cm-1": 755, "symmetry": "A2u", "allowed_in": "infrared", "gruneisen_parameter": null, "slope_cm-1_per_GPa": null, "kinetic_energy_and_motion": "O 77%, Mo 23%; stretches Mo–O antisymmetrically"}, {"frequency_cm-1": 783, "symmetry": "B1g", "allowed_in": "Raman", "gruneisen_parameter": null, "slope_cm-1_per_GPa": null, "kinetic_energy_and_motion": "O 81%, Mo 19%; stretches Mo–O antisymmetrically"}, {"frequency_cm-1": 870, "symmetry": "B2u", "allowed_in": "neither Raman nor infrared", "gruneisen_parameter": null, "slope_cm-1_per_GPa": null, "kinetic_energy_and_motion": "O 100%; stretches Mo–O symmetrically"}, {"frequency_cm-1": 889, "symmetry": "A1g", "allowed_in": "Raman", "gruneisen_parameter": null, "slope_cm-1_per_GPa": null, "kinetic_energy_and_motion": "O 100%; stretches Mo–O symmetrically"}], "bulk_modulus_GPa": 130, "percent_change_of_axes_for_1_percent_of_volume": {"a": 0.4, "c": 0.2}}, "structure": {"origin_choice": 2, "cell": {"a": 7.276, "c": 6.691}, "sites": [["Gd", "4a", 0, 0.75, 0.125], ["Mo", "4b", 0, 0.25, 0.375], ["O", "16h", 0, 0.0654, 0.189]], "relaxed_in": "r²SCAN+U (U = 2.7 eV on Mo)", "starting_structure": "a guess, made by putting other elements into another crystal's structure, and relaxing or resizing it with learned potentials"}, "ground_state": {"method": "r²SCAN+U", "program": "dft", "energy_above_hull_meV_per_atom": 116, "magnetic_order": "antiferromagnetic"}, "notes_on_the_results": {"notes": ["An imaginary frequency means that in r²SCAN+U the crystal would distort along that vibration. Moving the atoms along the vibration at 328i cm⁻¹ would lower the space group to Fddd.", "No shift counts as a value, since the structure is unstable as calculated.", "Its harmonic spectrum, by frozen waves, has a mode of 327i cm⁻¹ at Γ, so the crystal may distort at 0 K, and all of this is for the undistorted structure."]}, "run_times": {"this_property": ["r²SCAN+U relaxation in a fixed cell, 6 runs (24 atoms, 108 k-points, spin-polarised): from 20 s (1 step) to 52 s (5 steps) on 16 vCPUs (AMD EPYC), summing to 3.5 min.", "r²SCAN+U finite-difference Γ-point phonons with their ground state, 3 runs (24 atoms, 72 k-points, spin-polarised): 7.8 to 16 min each on 16 vCPUs (Intel Xeon), summing to 36 min.", "Together these used 11 vCPU-hours."]}}